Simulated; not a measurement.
{"material": "amorphous Sb₃₃As₂₉S₃₈", "nominal_atomic_percent": {"As": 29.0, "S": 38.0, "Sb": 33.0}, "how_its_cells_were_made": "A learned potential (a NEP) cooled 6 melts of about 100 atoms (starting temperature 1200 K) at 0.7 K/ps, under 0.3 GPa, and another, PET-MAD, annealed them. VASP, in r²SCAN+rVV10 without spin, then relaxed each glass's atoms and volume at 0 K. The melts were cooled under a load, which was chosen to bring six trial glasses near their measured densities. So fast a quench leaves more disorder than a real glass has, and the composition may really crystallise or unmix.", "cell": "Number 2 of 6. One cell's values scatter about the glass's.", "atoms_in_the_cell": {"As": 29, "S": 38, "Sb": 33}, "structure": {"method": "A learned potential's quench, last relaxed in r²SCAN+rVV10 by our DFT code.", "cubic_cell_side_angstrom": 14.098, "positions_angstrom": {"As": [[12.31, 3.11, 9.31], [4.43, 1.3, 10.18], [0.15, 1.84, 12.23], [5.75, 13.63, 13.52], [10.92, 0.88, 3.69], [0.17, 11.38, 10.53], [8.23, 4.94, 10.23], [2.74, 12.0, 7.44], [12.17, 1.48, 5.78], [10.1, 12.98, 4.97], [7.65, 13.58, 4.94], [13.12, 3.93, 11.5], [1.2, 9.15, 10.71], [6.84, 2.11, 8.12], [4.34, 10.55, 8.63], [7.21, 1.24, 0.46], [12.51, 10.59, 12.03], [11.35, 12.77, 12.31], [9.0, 2.86, 9.17], [10.89, 3.12, 12.21], [8.36, 1.34, 6.32], [2.69, 8.66, 8.86], [4.16, 12.91, 1.19], [11.06, 3.7, 5.94], [6.55, 0.16, 9.65], [6.54, 12.36, 6.81], [10.42, 0.19, 7.07], [3.65, 1.1, 1.94], [4.11, 1.19, 12.67]], "S": [[6.14, 8.62, 6.4], [1.28, 13.13, 4.55], [9.79, 5.93, 3.54], [3.38, 6.46, 5.82], [8.17, 8.13, 12.83], [0.93, 5.83, 9.22], [7.33, 9.69, 9.76], [2.69, 5.46, 12.26], [1.82, 2.79, 7.61], [12.36, 8.82, 8.63], [13.02, 10.7, 4.14], [7.46, 4.36, 13.85], [4.49, 5.09, 9.04], [2.62, 4.7, 2.41], [4.7, 8.38, 11.78], [4.21, 11.63, 10.64], [0.87, 11.26, 1.15], [9.65, 6.43, 7.58], [1.94, 8.04, 0.12], [11.1, 2.89, 0.34], [7.48, 8.95, 2.43], [12.31, 7.3, 5.48], [2.48, 13.68, 12.72], [13.73, 5.21, 0.41], [8.97, 0.01, 1.23], [11.17, 13.79, 10.29], [6.79, 5.04, 6.4], [5.99, 4.05, 3.09], [0.0, 2.11, 2.11], [3.92, 9.16, 3.68], [12.55, 8.24, 1.37], [9.21, 12.03, 12.24], [4.17, 0.73, 5.77], [5.17, 6.88, 0.89], [11.01, 11.56, 1.26], [5.92, 12.12, 2.48], [9.52, 10.23, 6.99], [11.72, 6.6, 10.94]], "Sb": [[14.04, 4.3, 7.58], [13.41, 0.74, 9.9], [10.76, 9.22, 10.44], [13.71, 12.64, 2.77], [13.16, 11.04, 8.1], [1.35, 9.82, 6.82], [2.56, 13.42, 10.19], [6.08, 1.59, 2.94], [2.95, 9.92, 12.59], [1.41, 3.55, 0.63], [5.31, 9.79, 1.76], [4.26, 12.38, 5.32], [6.61, 9.9, 12.08], [4.72, 4.45, 1.03], [5.29, 7.22, 4.49], [9.08, 11.4, 9.13], [0.72, 8.98, 2.1], [9.17, 2.87, 4.26], [12.72, 1.06, 0.31], [11.2, 9.65, 2.81], [12.13, 5.29, 4.01], [8.12, 1.56, 11.39], [6.33, 3.86, 11.75], [0.49, 6.49, 12.57], [7.28, 6.65, 8.22], [9.97, 5.66, 12.25], [4.36, 4.35, 6.69], [8.63, 11.78, 0.6], [2.46, 4.07, 10.05], [2.25, 1.31, 4.3], [7.63, 6.83, 0.81], [7.58, 10.38, 5.44], [9.87, 7.61, 5.45]]}}, "density": {"method": "The volume that VASP's r²SCAN+rVV10 gave after the learned potential's quench.", "known_error": "It was about 4% under the measured density in 32 chalcogenide glasses and films.", "g_per_cm3": 4.39}, "thermal_conductivity": {"method": "Calculated by the harmonic theory of Allen and Feldman, in r²SCAN+rVV10 without spin, by our plane-wave PAW DFT code. That relaxed the cell's atoms again at its volume, to 0.003 eV/Å, and found its force constants by perturbation theory, at 300 eV and Γ. They were interpolated to 4×4×4 wavevectors, with the long-ranged forces of the Born charges. A mode's diffusivity sums its couplings to the others by the heat flux, and we gave that sum's delta function a Gaussian's standard deviation of 0.45 meV, which is four spacings of the lower half of the modes. The modes have Bose–Einstein statistics, and the structure is frozen at every temperature. Anharmonicity, the long free paths of sound waves, any electrons' heat and a film's interfaces are left out.", "known_error": "It usually reads low, and it failed its check on changes. For about 35 chalcogenide glasses and films at room temperature, it gave a median of about 0.75 of the measured value, and 0.6 to 1.15 for eight in ten. Most bulk selenides read about 0.7, as did Ge₂Sb₂Te₅, the best-measured film, while one laboratory's films and two Te-rich glasses mostly read high. It followed the changes among bulk Ge–Ga–Se glasses, but among like tellurides it did worse than assuming none. Other temperatures are unchecked, and many such glasses soften or crystallise below 600 K.", "at_300_k_w_per_m_k": 0.155, "along_x_y_and_z_at_300_k_w_per_m_k": [0.168, 0.158, 0.14], "by_temperature_w_per_m_k": {"100 K": 0.134, "150 K": 0.145, "200 K": 0.15, "250 K": 0.153, "300 K": 0.155, "400 K": 0.157, "500 K": 0.158, "600 K": 0.159}}, "dielectric_response": {"method": "Perturbation theory in r²SCAN+rVV10 by our DFT code, on one shifted k-point, with the ions' part from the harmonic modes at Γ. One soft mode can dominate that part in a cell.", "known_error": "These weren't checked against measurements, and defect levels in a quenched cell's gap can inflate them. In 99 chalcogenide cells the electronic constant was a median 6% above that of a method in VASP, and the static one 9%. In this cell, the program warned that the k-points may be too few for this response.", "electronic_dielectric_constant": 10.4, "static_dielectric_constant": 19.0, "mean_born_charges_e": {"As": -0.04, "S": -2.14, "Sb": 2.5}}, "run_times": ["r²SCAN+rVV10 relaxation, perturbation theory with a field and Allen–Feldman sums in our DFT code (100 atoms): 861 s on 16 vCPUs (AMD EPYC)."]}